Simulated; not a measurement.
{"formula": "Cr2Ni6Rh", "space_group": "Fmmm", "property": "orbital make-up of the electronic states", "method": {"name": "r²SCAN, with Löwdin's projections of the states", "program": "our DFT code", "known_error": "In our tests on 61 crystals, our DFT code and VASP agreed within 0.05 eV on a centre and 1 point on a share nine times in ten, but another choice of orbitals often changes a share by 10 to 60% of itself, and typically moves a centre by 0.1 eV, or by 0.3 for an early metal's d and 0.7 for a metal's p."}, "notes": ["Our DFT code projects the states on free atoms' orbitals, made orthogonal by Löwdin's method, and our own script averages over energy, so counts and shares are approximate.", "A shell's centre is the mean energy of the middle 80% of its filled states, over all its element's atoms, and its marks are the means around their 10% and 90% points. Its count includes its share of the bonds, so a formally empty shell has one too.", "Energies are from the Fermi level, and states are counted down to −12 eV, or −17 for Cr 3d. A shell may have gaps between its marks, so its centre is a mean and needn't be a level. Weight in a distant band can pull a mark far out, and the centre too.", "Densities of states are of both spins, and are converged to about 5%, except beside narrow peaks and in dips. Those at the Fermi level are averaged over about 0.1 eV, so beside a steep edge they take in its tail.", "The rest of the states lies in shells that aren't named, such as most elements' outer s, or in no orbital, as between the atoms. Most metals' empty p shells aren't projected on, so their neighbours' counts and shares take in part of that weight.", "The remaining notes are on the crystal's structure and ground state.", "r²SCAN puts the magnetic metals Cr, Fe and Co too low in energy beside many of their compounds, so one that has been made can seem unstable, most of all where that element is among its competing phases.", "r²SCAN can give a metal moments that are too large, or that the real one lacks, and can choose the wrong order."], "values": {"filled_shells": {"Cr 3d": {"electrons_per_atom": 5.1, "centre_eV": -2.37, "lower_mark_eV": -4.7, "upper_mark_eV": -0.5}, "Ni 3d": {"electrons_per_atom": 8.8, "centre_eV": -2.16, "lower_mark_eV": -4.1, "upper_mark_eV": -0.7}, "Rh 4d": {"electrons_per_atom": 8.3, "centre_eV": -3.35, "lower_mark_eV": -5.1, "upper_mark_eV": -0.7}}, "states_at_the_fermi_level_per_eV_per_atom": 1.04, "mean_states_per_eV_per_atom_in_ranges_from_the_fermi_level": {"−1.5 to 0 eV": 1.73, "−0.3 to 0 eV": 1.18, "0 to 0.3 eV": 1.08, "0 to 1.5 eV": 0.71}, "shares_at_the_fermi_level_percent": {"Ni 3d": 58, "Cr 3d": 23, "Rh 4d": 12, "the rest": 6}, "states_at_the_fermi_level_per_eV_per_atom_of_its_element": {"Cr 3d": 1.08, "Ni 3d": 0.91, "Rh 4d": 1.14}}, "structure": {"cell": {"a": 3.578, "b": 10.735, "c": 10.698}, "sites": [["Cr", "8h", 0, 0.3341, 0], ["Ni", "8i", 0, 0, 0.3272], ["Ni", "16m", 0, 0.1683, 0.1692], ["Rh", "4a", 0, 0, 0]], "relaxed_in": "r²SCAN", "starting_structure": "a calculated one from the Alexandria database"}, "ground_state": {"method": "r²SCAN", "program": "our DFT code", "energy_above_hull_meV_per_atom": 57, "magnetic_order": "ferrimagnetic"}, "notes_on_the_results": {"notes": ["Within 1.5 eV of the Fermi level the density of states, per eV and atom and averaged over about 0.1 eV, is highest (2.34) at the lower end of that range. Within 1.5 eV of the Fermi level it is lowest (0.40) at +1.05 eV."]}, "run_times": {"this_property": ["Our DFT code, r²SCAN single point with density of states (18 atoms, 250 k-points, 1,458-point k-mesh for the density of states, spin-polarised): 2.5 min on 16 vCPUs (AMD EPYC)."]}}